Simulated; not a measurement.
{"formula": "NaScTe4", "space_group": "P4/nbm", "property": "relaxed structure and formation energy", "method": {"name": "r²SCAN+rVV10", "program": "dft"}, "notes": ["A learned potential took the relaxation's first steps, and DFT finished it. No distortion of lower symmetry was looked for, except any that an order of spins or orbitals brings, so the crystal may be unstable against one.", "The values with spin–orbit coupling rest on a further run, with no atom moved. All the others leave it out. The states at the Fermi level that it has with the coupling are averaged over about 0.1 eV.", "The hull is built from a list of measured and predicted phases of these elements, in the same method. Most of those were relaxed by a learned potential and then loosely by DFT, which in a few left the potential's cell as it was.", "In our tests the cohesive energies of 22 transition metals missed by 0.4 eV per atom on average, and a compound carries its elements' errors in proportion.", "The formation energy is relative to bcc Na, hcp Sc (ferromagnetic in r²SCAN+rVV10, unlike the real metal; the moments lower that metal by about 40 meV per Sc atom) and trigonal Te.", "Our list of phases has no other structure of this formula, so none was compared."], "caution": "Some of these results are doubtful; see the notes after them.", "values": {"formation_energy_eV_per_atom": -0.885, "energy_above_hull_meV_per_atom": 55, "cohesive_energy_eV_per_atom": 3.45, "band_gap_eV": 0.06, "gap_is_direct": false, "least_direct_gap_eV": 0.81, "density_g_per_cm3": 5.57, "volume_Å3_per_atom": 28.73, "magnetic_order": "none", "formation_energy_with_spin_orbit_eV_per_atom": -0.878, "band_gap_with_spin_orbit_eV": 0.0, "states_at_fermi_level_with_spin_orbit_per_eV_per_atom": 0.1, "dimensions_of_bonding": 3, "is_polar": false, "nearest_neighbours_Å": {"Te–Te": 2.8, "Sc–Te": 3.08, "Na–Te": 3.33}, "neighbours": {"Na": "8 Te at 3.33 Å", "Sc": "8 Te at 3.08 Å [ScTe₈ square antiprism]", "Te": "1 Te at 2.80 Å, 2 Sc at 3.08 Å and 2 Na at 3.33 Å"}, "shortest_distances_of_other_pairs_Å": {"Na–Sc": 3.91}, "lowest_mixture_of_other_formulas": [{"formula": "NaScTe2", "space_group": "R-3m", "share_of_atoms": 0.667, "formation_energy_eV_per_atom": -1.409, "structure_is_by_analogy": true}, {"formula": "Te", "share_of_atoms": 0.333}], "energy_above_that_mixture_meV_per_atom": 55}, "structure": {"origin_choice": 2, "cell": {"a": 6.64, "c": 7.82}, "sites": [["Na", "2a", 0.25, 0.25, 0], ["Sc", "2b", 0.25, 0.25, 0.5], ["Te", "8m", 0.1008, 0.8992, 0.2766]], "relaxed_in": "r²SCAN+rVV10", "before_relaxation": {"source": "a calculated one from the Alexandria database", "space_group": "P4/nbm", "origin_choice": 2, "cell": {"a": 6.655, "c": 8.074}, "sites": [["Na", "2a", 0.25, 0.25, 0], ["Sc", "2b", 0.25, 0.25, 0.5], ["Te", "8m", 0.0989, 0.9011, 0.2822]]}}, "notes_on_the_results": {"notes": ["With a gap as narrow as this crystal's, r²SCAN+rVV10 can put the wrong valley lowest, as it does in Ge.", "Through its 8 Te, Na shares faces with 2 Sc, edges with 4 Na, and corners with 8 Sc. Through its 8 Te, Sc shares faces with 2 Na, edges with 4 Sc, and corners with 8 Na.", "No lower state came from starting with parallel spins.", "The band gap is indirect, from Γ to M. The least direct gap lies at Γ.", "With spin–orbit coupling any gap is at most 0.03 eV.", "In r²SCAN+rVV10, a gap as narrow as this crystal's is often half the real one, or less."], "on_the_method": {"known_error": "On compounds with a large volume per atom in our tests, it missed measured formation enthalpies by 0.06 eV per atom and volumes by 1.7% on average. Its competing phases and elements may have used any of our builds. Put on one zero, their energies agreed within 0.13 meV per atom in nine of ten, but about one magnetic run in fifty ended in another state."}}, "run_times": {"relaxation_and_ground_state": ["The learned potential PET-MAD, first guess at the structure, which DFT may not use (12 atoms): 16 s on 4 vCPUs (AMD EPYC).", "r²SCAN+rVV10 single point, 6 runs (12 atoms): from 15 s (96 k-points, light settings) to 38 s (256 k-points) on 4 vCPUs (Intel Xeon), summing to 2.5 min.", "r²SCAN+rVV10 relaxation, 2 runs (12 atoms): 12 s (108 k-points, 4 steps) and 16 s (54 k-points, 7 steps) on 16 vCPUs.", "r²SCAN+rVV10 single point with band energies, 2 runs (12 atoms, 150 k-points): 13 s (bands at 26 k-points) and 21 s (bands at 88 k-points) on 16 vCPUs (Intel Xeon).", "r²SCAN+rVV10+SOC single point with band energies (12 atoms, 5×5×5 k-mesh, bands at 12 k-points): 26 s on 16 vCPUs (Intel Xeon).", "r²SCAN+rVV10+SOC single point with density of states (12 atoms, 54 k-points, 432-point k-mesh for the density of states): 3.5 min on 16 vCPUs (Intel Xeon).", "Together these used 92 vCPU-minutes."]}}